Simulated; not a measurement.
{"formula": "MgSiP1.267As0.733", "space_group": "I-42d", "property": "random alloy", "of": {"alloy": "MgSi(P1-xAsx)2", "x": 0.367}, "method": {"name": "r²SCAN on a special quasirandom cell of 120 atoms, at 0 K and without the entropy of mixing; the gap is HSE06's without spin–orbit coupling, self-consistent on one k-point, plus what a dense mesh adds in the end members, and with degenerate band edges averaged", "program": "The DFT code, and icet 4.0 for the arrangement", "known_error": "In our tests on 14 alloys of tetrahedral semiconductors, the gap (with spin–orbit coupling, where that was calculated) was on average 0.2 eV narrower than the measured one (mostly at low temperature); outside the nitrides the bowing was on average 0.1 eV off, and usually too small; and six alloys' interaction parameters lay on average 0.03 eV from those fitted to phase diagrams, usually above."}, "notes": ["The distances are means over each shared site's 4 nearest atoms.", "The formation energy is relative to hcp Mg, diamond Si, black As (not its usual form) and black P (measured enthalpies usually start from red P or else from white P, which lies higher)."], "structure": {"cell": {"a": 5.793, "c": 10.364}, "sites": [["Mg", "4a", 0, 0, 0], ["Si", "4b", 0, 0, 0.5], [{"P": 0.633, "As": 0.367}, "8d", 0.2905, 0.25, 0.125]], "relaxed_in": "r²SCAN", "starting_structure": "one between the relaxed MgSiP2 and MgSiAs2, both begun in the structure of MgSiP2, which is a calculated one from the Open Quantum Materials Database"}, "values": {"band_gap_eV": 1.87, "band_gap_with_spin_orbit_eV": 1.85, "gap_type": "direct", "valence_top_at": "Γ", "conduction_bottom_at": "Γ", "bowing_at_this_x_eV": 0.27, "end_members_gaps_in_this_structure_eV": {"MgSiP2": 2.0, "MgSiAs2": 1.81}, "mixing_energy_meV_per_atom": 4.1, "interaction_parameter_eV_per_shared_site": 0.036, "formation_energy_eV_per_atom": -0.484, "density_g_per_cm3": 2.8, "volume_Å3_per_atom": 21.74, "volume_above_vegards_law_percent": -0.1, "mean_nearest_neighbour_distances_Å": {"Mg–P": 2.55, "Mg–As": 2.6, "Si–P": 2.26, "Si–As": 2.35}}, "ground_state": {"method": "r²SCAN", "program": "dft", "energy_above_hull_meV_per_atom": 4}, "notes_on_the_results": {"notes": ["The gap with spin–orbit coupling is HSE06's, less the 0.02 eV that the coupling takes from r²SCAN's gap in this cell.", "The structure is the supercell's average, in MgSiP2's symmetry, and the atoms lie up to 0.18 Å from its sites. A learned potential took the relaxation's first steps, and DFT finished it."]}, "run_times": {"this_property": ["r²SCAN single point, 2 runs (8 atoms): 9 s (245 k-points) and 12 s (75 k-points, spin-polarised) on 4 vCPUs (Intel Xeon).", "r²SCAN relaxation (8 atoms, 75 k-points, 5 steps): 9 s on 4 vCPUs (Intel Xeon 6975P-C).", "r²SCAN single point with band energies, 2 runs (8 atoms, 75 k-points): 7 s (bands at 3 k-points) and 12 s (bands at 59 k-points) on 4 vCPUs (Intel Xeon).", "The learned potential PET-MAD, first guess at the structure, which DFT may not use (8 atoms): 15 s on 4 vCPUs (AMD EPYC).", "r²SCAN single point, 4 runs (8 atoms): from 11 s (75 k-points, spin-polarised) to 23 s (120 k-points) on 4 vCPUs (Intel Xeon), summing to 58 s.", "r²SCAN relaxation (8 atoms, 75 k-points, 5 steps): 10 s on 4 vCPUs (Intel Xeon).", "r²SCAN relaxation (120 atoms, 2×2×2 k-mesh, 5 steps): 72 s on 16 vCPUs (AMD EPYC).", "r²SCAN single point with band energies, 4 runs (8 atoms): from 7 s (75 k-points, bands at 11 k-points) to 10 s (75 k-points, bands at 38 k-points) on 4 vCPUs (Intel Xeon), summing to 31 s.", "r²SCAN single point with band energies (120 atoms, 1 k-point, bands at 5 k-points): 58 s on 16 vCPUs (Intel Xeon).", "The learned potential PET-MAD, relaxations of the shaken end members, with the choice of their supercell (120 atoms): 49 s on 4 vCPUs (Intel Xeon).", "HSE06 single point with band energies, 4 runs (8 atoms, bands at 6 k-points): from 11 s (75 k-points) to 34 s (15 k-points) on 16 vCPUs, summing to 83 s.", "icet and the learned potential PET-MAD, search for a special quasirandom structure, and its relaxation to start DFT from (120 atoms): 53 s on 4 vCPUs (Intel Xeon).", "r²SCAN+SOC single point with band energies, 2 runs (8 atoms, 15 k-points, bands at 6 k-points): 11 to 17 s each on 4 vCPUs (Intel Xeon).", "r²SCAN+SOC single point with band energies (120 atoms, 1 k-point, bands at 1 k-point): 63 s on 16 vCPUs (AMD EPYC).", "HSE06 single point with unfolded bands (120 atoms, 1 k-point, bands at 2 k-points): 13 min on 32 vCPUs (Intel Xeon).", "Together these used 8.5 vCPU-hours.", "Its runs, timed or not, include those on its pure end members."]}}